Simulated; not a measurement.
{"formula": "Sr2CmMoO6", "space_group": "P2_1/c", "property": "altermagnetism and spin splitting", "method": {"name": "r²SCAN+U (U = 2.7 eV on Mo)", "program": "dft", "known_error": "Its classing of a given order agreed with a second analysis for all 137 antiferromagnets in our tests, and r²SCAN overstated the largest splitting by 40% in the one metal that we set against photoemission (Yang et al., arXiv:2405.12575)."}, "notes": ["The remaining notes are on the crystal's structure and ground state.", "Nearly all the compounds of Cm from which the hull is built are copies of like elements' compounds, so a missing competing phase is likelier than usual.", "The gap in r²SCAN+U may be too narrow, but a U on Mo or W can also open a gap in a crystal that is really a metal.", "r²SCAN+U can choose the wrong magnetic order, or give one to a crystal that really has none."], "values": {"is_altermagnet": true, "largest_spin_moment_within_a_sphere_μB": 6.28, "wave_type": "d", "mean_splitting_in_the_top_1_eV_of_filled_states_eV": 0.03, "mean_splitting_in_the_bottom_1_eV_of_empty_states_eV": 0.01, "largest_splitting_in_those_filled_states_eV": 0.167, "is_clearly_below_other_sorts_of_order": true, "best_other_order_less_best_altermagnet_meV_per_magnetic_atom": 3.6}, "structure": {"cell": {"a": 5.875, "b": 5.995, "c": 10.053, "beta": 125.32}, "sites": [["Sr", "4e", 0.267, 0.0416, 0.7503], ["Cm", "2a", 0, 0, 0], ["Mo", "2d", 0.5, 0, 0.5], ["O", "4e", 0.1841, 0.0267, 0.2768], ["O", "4e", 0.2788, 0.6984, 0.0481], ["O", "4e", 0.3599, 0.2298, 0.0541]], "relaxed_in": "r²SCAN+U (U = 2.7 eV on Mo)", "starting_structure": "a guess, made by putting other elements into another crystal's structure, with its cell estimated from like compounds, by learned potentials and a fit to DFT's volumes"}, "ground_state": {"method": "r²SCAN+U", "program": "dft", "energy_above_hull_meV_per_atom": 24, "magnetic_order": "antiferromagnetic"}, "notes_on_the_results": {"notes": ["In the calculated order, spins are parallel out to 4.10 Å, and opposed in all of the Cm–Mo pairs at 4.20 Å and in all of the Cm–Cm pairs at 5.85 Å. The real crystal's pattern can be another.", "It is an altermagnet, of d-wave type. No translation or inversion takes one spin's atoms to the other's, but a twofold screw rotation does. So the two spins' bands are split, with a sign that changes across two surfaces through Γ. Of the orders that were searched, the best that isn't an altermagnet lies 3.6 meV per Cm or Mo atom higher. That compares the best order of each sort on the structure and k-points of the search's rougher runs, and so leaves out what each gains by relaxing. An order that alternates from cell to cell is no altermagnet. For each of the 7 distinct ways to double the cell, the one that is most like this order was also run, with no atom moved from this order's own relaxed structure. The lowest of those, which alternates across the (001) planes, lies 3.6 meV per Cm or Mo atom higher. The energy that is given for the best other order counts the lowest of the doubled cells too.", "The splittings leave out spin–orbit coupling, and are between each band and the same band of the other spin at its k-point. A mean splitting is over a mesh of 251 k-points that is skewed to keep off the planes where symmetry allows no splitting. The largest splitting found in the top 1 eV of the filled states is 0.17 eV, between −1.07 and −0.90 eV from the valence top, at a point near k = (0.2, 0.4, −0.2). Bands are paired in order of energy, which understates a splitting where they cross. Here k is in the reciprocal axes of the conventional cell."]}, "run_times": {"this_property": ["r²SCAN+U single point with band energies (20 atoms, 140 k-points, bands at 125 k-points, spin-polarised): 2.4 min on 16 vCPUs (Intel Xeon).", "r²SCAN+U single point, 8 runs (spin-polarised): from 48 s to 5.5 min (both of those: 40 atoms, 32 k-points) on 16 vCPUs, summing to 16 min.", "Together these used 4.8 vCPU-hours."]}}